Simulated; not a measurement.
{"formula": "CaPO3F·2H2O", "space_group": "P-1", "property": "Seebeck coefficient against doping and temperature", "of": {"carriers": "electrons"}, "method": {"name": "Boltzmann equation at a constant relaxation time, on r²SCAN's bands with spin–orbit coupling and without rVV10", "program": "The DFT code and BoltzTraP2 26.3.1", "known_error": "In our only tests with gaps over 1 eV in r²SCAN, on three oxides and TiCoSb, whose gaps reach 2.2 eV, it fell short of all 14 measured coefficients, typically by a third."}, "notes": ["BoltzTraP2 interpolated the bands from 213 k-points that symmetry leaves distinct, and misses further points near the edges by about 1 meV.", "Each mass is that of one parabolic band with as many electrons and the same conductivity or Seebeck coefficient.", "The values without an axis are for grains of all orientations side by side. In so low a symmetry the axes are the conductivity's principal ones, which are found anew at each doping and temperature.", "While one sign of carrier conducts, the coefficient depends on how the relaxation time changes with energy, and not on its length. The second set of values has scattering in proportion to the density of states, which in doped crystals missed measurements by more, nearly always falling short, and sometimes had the wrong sign.", "The highest power factor is sought among the dopings of 10¹⁷ to 10²¹ per cm³ that give the coefficient the carriers' own sign, and leave the Fermi level within 0.5 eV of the gap.", "Doping only moves the Fermi level in the static crystal's bands, which is crude at 10²¹ per cm³. Phonon drag and polarons are left out, and whether the crystal can be so doped or so heated isn't calculated.", "The remaining notes are on the crystal's structure and ground state.", "The gap in r²SCAN+rVV10 is typically 20 to 30% too narrow, by our tests."], "caution": "Some of these results are doubtful; see the notes after them.", "structure": {"cell": {"a": 5.702, "b": 5.96, "c": 8.252, "alpha": 109.26, "beta": 92.33, "gamma": 113.85}, "sites": [["Ca", "2i", 0.0251, 0.3282, 0.1493], ["H", "2i", 0.1129, 0.8656, 0.3668], ["H", "2i", 0.1937, 0.7764, 0.5101], ["H", "2i", 0.2255, 0.2943, 0.4785], ["H", "2i", 0.394, 0.2122, 0.3395], ["P", "2i", 0.4445, 0.1494, 0.8469], ["O", "2i", 0.0804, 0.7103, 0.3949], ["O", "2i", 0.2528, 0.1493, 0.967], ["O", "2i", 0.2238, 0.2152, 0.3549], ["O", "2i", 0.2692, 0.6963, 0.0671], ["O", "2i", 0.3601, 0.8678, 0.7162], ["F", "2i", 0.4128, 0.3066, 0.7306]], "relaxed_in": "r²SCAN+rVV10", "starting_structure": "a measured one from the Crystallography Open Database"}, "values": {"net_doping_per_cm3": [1e+18, 1e+19, 1e+20, 1e+21], "seebeck_coefficient_microvolt_per_K": {"300 K": [-412, -221, -72, null], "600 K": [-502, -306, -130, null], "900 K": [-555, -358, -173, null]}, "seebeck_coefficient_with_scattering_by_density_of_states_microvolt_per_K": {"300 K": [-363, -177, -47, null], "600 K": [-454, -260, -93, null], "900 K": [-506, -309, -130, null]}, "seebeck_coefficient_by_axis_microvolt_per_K": {"best conducting": {"300 K": [-412, -221, -73, null], "600 K": [-502, -307, -131, null], "900 K": [-556, -359, -174, null]}, "second": {"300 K": [-412, -220, -72, null], "600 K": [-502, -306, -130, null], "900 K": [-555, -358, -173, null]}, "third": {"300 K": [-412, -220, -72, null], "600 K": [-502, -306, -130, null], "900 K": [-554, -357, -172, null]}}, "conductivity_over_relaxation_time_1e18_per_ohm_m_s": {"300 K": [0.052, 0.52, 5.0, null], "600 K": [0.051, 0.51, 5.0, null], "900 K": [0.05, 0.5, 4.9, null]}, "conductivity_over_relaxation_time_by_axis_1e18_per_ohm_m_s": {"best conducting": {"300 K": [0.055, 0.55, 5.3, null], "600 K": [0.054, 0.54, 5.3, null], "900 K": [0.053, 0.53, 5.2, null]}, "second": {"300 K": [0.052, 0.51, 5.0, null], "600 K": [0.05, 0.5, 4.9, null], "900 K": [0.049, 0.49, 4.8, null]}, "third": {"300 K": [0.05, 0.5, 4.8, null], "600 K": [0.049, 0.49, 4.7, null], "900 K": [0.047, 0.47, 4.6, null]}}, "fermi_level_above_the_conduction_band_bottom_eV": {"300 K": [-0.06, 0.01, 0.14, null], "600 K": [-0.17, -0.05, 0.12, null], "900 K": [-0.31, -0.12, 0.1, null]}, "conductivity_mass_in_electron_masses": {"300 K": [0.54, 0.54, 0.56, null], "600 K": [0.55, 0.55, 0.57, null], "900 K": [0.57, 0.57, 0.58, null]}, "seebeck_mass_in_electron_masses": {"300 K": [0.53, 0.53, 0.54, null], "600 K": [0.53, 0.54, 0.54, null], "900 K": [0.54, 0.54, 0.54, null]}, "highest_power_factor_over_relaxation_time_1e10_W_per_m_K2_s": {"300 K": 3.0, "600 K": 8.4, "900 K": 15}, "doping_at_that_power_factor_per_cm3": {"300 K": 3e+19, "600 K": 9e+19, "900 K": 2e+20}, "seebeck_coefficient_at_that_power_factor_microvolt_per_K": {"300 K": -131, "600 K": -135, "900 K": -138}, "gap_of_these_bands_eV": 6.02}, "ground_state": {"method": "r²SCAN+rVV10", "program": "dft", "energy_above_hull_meV_per_atom": 27, "magnetic_order": "none"}, "notes_on_the_results": {"notes": ["The bands have a gap of 6.02 eV, against a gap of 6.02 eV without spin–orbit coupling.", "Within 0.3 eV of their bottom, the conduction bands have minima at Γ (one valley).", "A null Seebeck coefficient at one doping is where the Fermi level would lie over 0.5 eV beyond the gap, which wasn't calculated.", "The remaining notes are on the crystal's structure and ground state.", "Its volume ends 5% smaller than in the measured structure from which it began. The calculation leaves out thermal and zero-point expansion."]}, "run_times": {"this_property": ["r²SCAN single point (24 atoms, 48 k-points): 14 s on 4 vCPUs (AMD EPYC).", "r²SCAN single point (24 atoms, 168 k-points): 15 s on 16 vCPUs (AMD EPYC).", "r²SCAN single point with band energies, 2 runs (24 atoms, 48 k-points): 7 s (bands at 30 k-points) and 15 s (bands at 176 k-points) on 16 vCPUs (AMD EPYC).", "r²SCAN+SOC single point with band energies, 3 runs (24 atoms, 48 k-points): from 25 s (bands at 32 k-points) to 90 s (bands at 136 k-points) on 16 vCPUs (Intel Xeon), summing to 2.8 min.", "BoltzTraP2, band interpolation and Boltzmann transport (24 atoms, 9 bands, 213 irreducible k-points): 7 s on 4 vCPUs (AMD EPYC).", "BoltzTraP2, band interpolation and search for valleys (24 atoms, 9 bands, 213 irreducible k-points): 3 s on 4 vCPUs (AMD EPYC).", "Together these used 57 vCPU-minutes."]}}